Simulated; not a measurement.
{"formula": "MgCdSn2As4", "space_group": "I-4", "property": "point defect", "of": {"defect": "In on Cd's site"}, "method": {"name": "r²SCAN+rVV10 supercell at one k-point, searched from several starting structures in PBEsol, corrected for its size, and set against HSE06's band edges", "program": "VASP 6.6.1, with our DFT code for the band edges and the permittivity, and pydefect 0.10.1 for the correction", "known_error": "Twenty donors' levels were 0.15 eV from measured ones on average, but the seven deeper than 0.1 eV were 0.4 off and the worst 1.4; formation energies were 0.5 eV off for Schottky and Frenkel pairs, nearly all in halides, and a like calculation of neutral oxygen vacancies was 0.8 eV off."}, "notes": ["Charges from +1 to −1 were calculated, in a supercell of 48 atoms whose images lie 11.3 Å apart. There, at one mean-value k-point, away from Γ, VASP relaxed eleven defect structures with PBEsol, and then, with r²SCAN+rVV10, the best at each charge that the defect held. A relaxation stops, often at its first step in the second functional, once it is predicted to gain under 4 meV more in the first or 8 meV in the second, and that gain is counted. One that runs out of steps may have up to 50 meV left. The size correction (after Kumagai and Oba) uses a static permittivity of 13.8 to 14.3 by axis.", "Only the nearest neighbours are listed, so longer bonds may be left out."], "caution": "Some of these results are doubtful; see the notes after them.", "structure": {"cell": {"a": 6.094, "c": 11.909}, "sites": [["Mg", "2a", 0, 0, 0], ["Cd", "2c", 0, 0.5, 0.25], ["Sn", "2b", 0, 0, 0.5], ["Sn", "2d", 0, 0.5, 0.75], ["As", "8g", 0.2469, 0.2521, 0.8765]], "relaxed_in": "r²SCAN+rVV10", "starting_structure": "a calculated one from the Open Quantum Materials Database"}, "values": {"host_band_gap_eV": 0.84, "stable_charges": [1, 0], "further_charges_may_be_stable": true, "transition_levels": [{"charges": "+1/0", "above_valence_band_eV": 0.83, "below_conduction_band_eV": 0.01, "kind": "shallow donor"}], "formation_energy_with_fermi_level_at_valence_band_top_eV": {"+1": -0.57, "0": 0.26}, "formation_energy_with_fermi_level_in_mid_gap_eV": -0.15, "growth_for_these_energies": {"favours_the_defect": "most", "chemical_potentials_from_elements_at_0_K_eV": {"In": -0.62, "Cd": -0.44}, "in_equilibrium_with": ["solid CdSnAs₂ from the Materials Project", "solid InAs from the Materials Project", "solid SnAs from the Materials Project"]}}, "ground_state": {"method": "r²SCAN+rVV10", "program": "our DFT code", "energy_above_hull_meV_per_atom": 0, "magnetic_order": "none"}, "notes_on_the_results": {"notes": ["Aligned by the mean electrostatic potential, HSE06's valence-band top lies 0.16 eV below r²SCAN+rVV10's, and its conduction-band bottom 0.15 eV above r²SCAN+rVV10's, whose gap is 0.53 eV with the supercell's settings. These values leave out spin–orbit coupling, which narrows the ground state's gap by 0.08 eV. Unless it is said below, a deep level stays put while those edges move, so its depth changes by that edge's shift.", "The level (+1/0) is shallow: no deeper state of its electron was found by a search that began in PBEsol, and a hydrogen-like model with a calculated band mass of 0.077 free-electron masses binds it by under 0.01 eV.", "At a charge of +1, it has 4 As at 2.65 Å, where Cd had 4 As at 2.65 Å.", "At a charge of −1 the extra electrons spread widely from each of the search's usual starting structures that settled in PBEsol, whose conduction band lies too low. So four distorted starting structures were relaxed again at a k-point where that band lies 0.30 eV higher. The lowest structure that kept those electrons localised was relaxed in r²SCAN+rVV10 at the usual k-point, but gave no such state there. A DX centre isn't ruled out.", "With the Fermi level less than 0.57 eV above the valence-band top its energy is below zero, so it would form until it had pushed the Fermi level back.", "The remaining notes are on the crystal's structure and ground state.", "At its size, the gap in r²SCAN+rVV10 is typically 20 to 40% too narrow, by our tests, and can be under half the real one."]}, "run_times": {"this_property": ["Our DFT code, r²SCAN single point, 2 runs (8 atoms): 11 s (4×4×4 k-mesh) and 19 s (200 k-points) on 4 vCPUs (AMD EPYC).", "Our DFT code, r²SCAN single point with band energies, 3 runs (8 atoms, 5×5×5 k-mesh): from 12 s (bands at 3 k-points) to 30 s (bands at 97 k-points) on 4 vCPUs (AMD EPYC), summing to 56 s.", "Our DFT code, HSE06 single point (8 atoms, 75 k-points): 43 s on 16 vCPUs (AMD EPYC).", "Our DFT code, r²SCAN DFPT Γ-point phonons, permittivity and Born charges with their ground state (8 atoms, 200 k-points, further k-points of its own for the field's response): 2.8 min on 16 vCPUs (AMD EPYC).", "pydefect, finite-size charge corrections, 13 runs: 2 to 3 s each on 4 vCPUs, summing to 28 s.", "Its runs, timed or not, include those on the perfect crystal, and any on an element, but not those behind its hull of competing phases."]}}